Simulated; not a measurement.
{"formula": "Ca2AsCl", "space_group": "C2/c", "property": "relaxed structure and formation energy", "method": {"name": "r²SCAN+rVV10", "program": "dft"}, "notes": ["A learned potential took the relaxation's first steps, and DFT finished it. No distortion of lower symmetry was looked for, except any that an order of spins or orbitals brings, so the crystal may be unstable against one.", "The hull is built from a list of measured and predicted phases of these elements, in the same method. Most of those were relaxed by a learned potential and then loosely by DFT, which in a few left the potential's cell as it was.", "A label such as Ca1 counts that element's sites, in the structure's order.", "The formation energy is relative to fcc Ca, grey As and Cl₂ molecules.", "The gap in r²SCAN+rVV10 is typically 20 to 30% too narrow, by our tests."], "structure": {"cell": {"a": 8.301, "b": 16.575, "c": 7.323, "beta": 124.73}, "sites": [["Ca", "8f", 0.2187, 0.063, 0.2256], ["Ca", "8f", 0.2368, 0.1882, 0.7249], ["As", "4e", 0, 0.1926, 0.25], ["As", "4e", 0, 0.9325, 0.25], ["Cl", "4e", 0, 0.4443, 0.25], ["Cl", "4e", 0, 0.6808, 0.25]], "relaxed_in": "r²SCAN+rVV10", "before_relaxation": {"source": "a calculated one from the Alexandria database", "space_group": "C2/c", "cell": {"a": 8.382, "b": 16.721, "c": 7.423, "beta": 124.19}, "sites": [["Ca", "8f", 0.216, 0.063, 0.2211], ["Ca", "8f", 0.2344, 0.1883, 0.72], ["As", "4e", 0, 0.1924, 0.25], ["As", "4e", 0, 0.9324, 0.25], ["Cl", "4e", 0, 0.4444, 0.25], ["Cl", "4e", 0, 0.6806, 0.25]]}}, "values": {"formation_energy_eV_per_atom": -1.974, "energy_above_hull_meV_per_atom": 10, "cohesive_energy_eV_per_atom": 4.17, "band_gap_eV": 1.58, "gap_is_direct": true, "least_direct_gap_eV": 1.58, "density_g_per_cm3": 3.06, "volume_Å3_per_atom": 25.88, "magnetic_order": "none", "dimensions_of_bonding": 3, "is_polar": false, "nearest_neighbours_Å": {"Ca–As": 2.86, "Ca–Cl": 2.97}, "neighbours": {"Ca1": "3 As (1 at 2.87, 1 at 2.88 and 1 at 2.89 Å) and 3 Cl (1 at 2.97, 1 at 2.98 and 1 at 3.16 Å) [CaAs₃Cl₃ octahedron, angles 82 to 97°]", "Ca2": "3 As (1 at 2.86, 1 at 2.87 and 1 at 2.88 Å) and 3 Cl (1 at 3.00, 1 at 3.03 and 1 at 3.16 Å) [CaAs₃Cl₃ octahedron, angles 85 to 94°]", "As1": "6 Ca (2 at 2.86, 2 at 2.87 and 2 at 2.88 Å)", "As2": "6 Ca (2 at 2.87, 2 at 2.88 and 2 at 2.89 Å)", "Cl1": "6 Ca (2 at 2.98, 2 at 3.03 and 2 at 3.16 Å)", "Cl2": "6 Ca (2 at 2.97, 2 at 3.00 and 2 at 3.16 Å)"}, "shortest_distances_of_other_pairs_Å": {"Ca–Ca": 3.84}, "lowest_mixture_of_other_formulas": [{"formula": "Ca8As5Cl", "space_group": "I-4", "share_of_atoms": 0.5, "formation_energy_eV_per_atom": -1.563, "structure_is_from": "Alexandria"}, {"formula": "Ca3AsCl3", "space_group": "Pm-3m", "share_of_atoms": 0.5, "formation_energy_eV_per_atom": -2.357, "structure_is_from": "the Materials Project"}], "energy_above_that_mixture_meV_per_atom": -14}, "notes_on_the_results": {"notes": ["Through its 3 As and 3 Cl, each Ca shares edges with 12 Ca, and corners with 6 Ca (Ca–As/Cl–Ca 172 to 177°).", "The crystal lies 10 meV per atom above another structure of this formula, one from our own calculations in space group I4_1/amd. That structure has a formation energy of −1.984 eV per atom and 25.7 Å³ per atom, and is listed with 8 atoms in its primitive cell. On its own mesh of k-points, that structure's gap is 1.5 eV in r²SCAN+rVV10.", "The relaxed crystal is itself among the listed phases, one from Alexandria.", "No moments survive from a start with parallel spins.", "The band gap is direct, at Γ. The conduction bands are as low at the zone-boundary point k = (0, 1, 0.5), to within 0.01 eV. Here k is in the reciprocal axes of the conventional cell."], "on_the_method": {"known_error": "On compounds with a large volume per atom in our tests, it missed measured formation enthalpies by 0.06 eV per atom and volumes by 1.7% on average. Its competing phases and elements may have used any of our builds. Put on one zero, their energies agreed within 0.13 meV per atom in nine of ten, but about one magnetic run in fifty ended in another state."}}, "run_times": {"relaxation_and_ground_state": ["The learned potential PET-MAD, first guess at the structure, which DFT may not use (16 atoms): 14 s on 4 vCPUs (Intel Xeon).", "r²SCAN+rVV10 single point, 2 runs (16 atoms): 7 s (3×3×3 k-mesh, spin-polarised) and 8 s (108 k-points) on 16 vCPUs (Intel Xeon).", "r²SCAN+rVV10 relaxation (16 atoms, 3×3×3 k-mesh, 5 steps): 7 s on 16 vCPUs (Intel Xeon).", "r²SCAN+rVV10 single point with band energies (16 atoms, 24 k-points, bands at 44 k-points): 8 s on 16 vCPUs (Intel Xeon).", "r²SCAN+rVV10 single point with band energies (16 atoms, 24 k-points, bands at 10 k-points): 21 s on 4 vCPUs (Intel Xeon).", "Together these used 10 vCPU-minutes."]}}